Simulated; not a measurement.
{"formula": "RhAuZn2", "space_group": "I4/mmm", "property": "plasma frequency and Fermi velocity", "method": {"name": "r²SCAN", "program": "The DFT code and BoltzTraP2 26.3.1", "known_error": "In our tests on 28 metals, its plasma frequencies missed the measured ones by 13% in the median and were mostly too high, most of all in the magnets Fe and FeSn, at 1.7 and 2.6 times the measured."}, "notes": ["BoltzTraP2 interpolated the bands from 330 irreducible k-points. The sums over the Fermi surface are at 300 K, without spin–orbit coupling. The plasma frequency is Drude's, unscreened. All electrons are taken to have one mean free path λ, which isn't calculated. Correlations that make electrons heavier are left out."], "structure": {"cell": {"a": 4.077, "c": 6.872}, "sites": [["Rh", "2a", 0, 0, 0], ["Au", "2b", 0, 0, 0.5], ["Zn", "4d", 0, 0.5, 0.25]], "relaxed_in": "r²SCAN", "starting_structure": "a calculated one from the Open Quantum Materials Database"}, "values": {"plasma_frequency_eV": 6.73, "rms_fermi_velocity_1e5_m_per_s": 10.5, "resistivity_times_mean_free_path_1e-16_ohm_m2": 11.5, "lowest_plasma_frequency_eV": 5.77, "highest_plasma_frequency_eV": 8.32, "resistivity_times_mean_free_path_along_best_axis_1e-16_ohm_m2": 7.49, "resistivity_times_mean_free_path_along_worst_axis_1e-16_ohm_m2": 15.8}, "ground_state": {"method": "r²SCAN", "program": "dft", "energy_above_hull_meV_per_atom": 33, "magnetic_order": "none"}, "notes_on_the_results": {"notes": ["The plasma frequency is 5.77 eV in the ab plane and 8.32 along c, with a root mean square of 6.73. On their own k-mesh, these sums have 0.22 states per eV and atom at the Fermi level.", "The resistivity times λ is 15.8 × 10⁻¹⁶ Ω m² in the ab plane and 7.49 along c, with a harmonic mean of 11.5.", "The remaining notes are on the crystal's structure and ground state.", "The crystal lies 33 meV per atom above another structure of this formula, one from OQMD in space group P4/mmm."]}, "run_times": {"this_property": ["r²SCAN single point with band energies, 3 runs (4 atoms, 800 k-points): from 11 s (bands at 163 k-points) to 19 s (bands at 320 k-points) on 4 vCPUs (Intel Xeon), summing to 45 s.", "BoltzTraP2, band interpolation and Boltzmann transport, 2 runs (4 atoms, 4 bands): 14 s (163 irreducible k-points) and 16 s (330 irreducible k-points) on 4 vCPUs (AMD EPYC).", "Together these used 5.0 vCPU-minutes."]}}